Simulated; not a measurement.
{"formula": "AgSbF6", "space_group": "Ia-3", "property": "refractive index and optical absorption", "method": {"name": "r²SCAN by independent particles, moved to HSE06's gap, without excitons, local fields, phonons or spin–orbit coupling", "program": "dft", "known_error": "In our tests on 54 crystals with direct gaps over 1.2 eV, it missed the refractive index measured below the gap by 3% on average, while Abbe numbers were about a quarter too high, and absorption near the edge was often only half the measured."}, "notes": ["If p, d or f levels of Sb form a band edge, spin–orbit coupling mixes them, which can brighten a weak or forbidden transition, though not one that parity forbids.", "The onsets share the error of HSE06's gap. In our tests on 80 compounds of Cu or Ag, HSE06 missed the measured gap by 0.35 eV on average, and was usually too narrow.", "The remaining notes are on the crystal's structure and ground state.", "r²SCAN puts Cu's and Ag's filled d levels too high, so such a compound's gap is typically 1 to 2 eV too narrow, and can close.", "With spin–orbit coupling a gap in r²SCAN is usually too narrow, so it needn't be nearer the real one than the gap without."], "caution": "Some of these results are doubtful; see the notes after them.", "structure": {"cell": {"a": 9.72}, "sites": [["Ag", "8a", 0, 0, 0], ["Sb", "8b", 0.25, 0.25, 0.25], ["F", "48e", 0.1039, 0.1361, 0.3118]], "relaxed_in": "r²SCAN", "starting_structure": "a measured one from the Crystallography Open Database"}, "values": {"refractive_index_at_long_wavelengths": 1.54, "electronic_permittivity": 2.36, "refractive_index_at_589_nm": 1.55, "abbe_number": 44, "onset_of_direct_absorption_at_1_per_μm_eV": 4.21, "onset_above_band_gap_eV": 0.48, "onset_of_direct_absorption_at_10_per_μm_eV": 5.41, "direct_absorption_at_589_nm_per_μm": 0, "efficiency_of_an_ideal_solar_cell_0.5_μm_thick_by_direct_absorption_percent": 0.0}, "ground_state": {"method": "r²SCAN", "program": "dft", "energy_above_hull_meV_per_atom": 0, "magnetic_order": "none"}, "notes_on_the_results": {"notes": ["Every transition is moved up by 1.47 eV, which makes the least direct gap 3.73 eV, as in HSE06. That is also its band gap.", "The transition across r²SCAN's least direct gap, at Γ, is forbidden or nearly so: its Kane energy 2|p|²/m is under 0.01 eV. No transition at that point up to 3.0 eV higher has a mean Kane energy of 1 eV.", "Direct absorption that is under 1 per μm, but can still matter in a thick piece, begins at the least direct gap of 3.73 eV.", "Up to 11 eV, the mean ε₂, smoothed, has peaks of 1.0 at 6.0 eV, 0.77 at 8.7 eV and 1.7 at 10.8 eV.", "Spin–orbit coupling, which is left out, narrows the least direct gap by 0.16 eV, and may move the onsets by as much.", "The remaining notes are on the crystal's structure and ground state.", "Learned potentials relaxed some other structures of this formula and put them higher, and DFT didn't calculate them, so one may still be lower.", "The ground state's band edges weren't searched for again with spin–orbit coupling, so its gap with that may be too wide."]}, "run_times": {"this_property": ["HSE06 single point with band energies (32 atoms, 3×3×3 k-mesh, bands at 3 k-points): 50 s on 16 vCPUs (AMD EPYC).", "r²SCAN single point with independent-particle optics, 2 runs (32 atoms, 32 k-points): 29 s (1 k-point for the optics, 46 empty bands) and 11 min (98 empty bands) on 4 vCPUs (AMD EPYC).", "Together these used 58 vCPU-minutes."]}}